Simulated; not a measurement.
{"formula": "ZnWO3F2", "space_group": "Cmcm", "property": "orbital make-up of the electronic states", "method": {"name": "r²SCAN, with Löwdin's projections of the states", "program": "our DFT code", "known_error": "In our tests on 61 crystals, our DFT code and VASP agreed within 0.05 eV on a centre and 1 point on a share nine times in ten, but another choice of orbitals often changes a share by 10 to 60% of itself, and typically moves a centre by 0.1 eV, or by 0.3 for an early metal's d and 0.7 for a metal's p."}, "notes": ["Our DFT code projects the states on free atoms' orbitals, made orthogonal by Löwdin's method, and our own script averages over energy, so counts and shares are approximate.", "A shell's centre is the mean energy of the middle 80% of its filled states, over all its element's atoms, and its marks are the means around their 10% and 90% points. Its count includes its share of the bonds, so a formally empty shell has one too.", "What a shell has below the lowest energy that is counted, as in the 2s bands of N, O and F, is left out, so its count can be short.", "In our tests against measurement (in arXiv:1505.05245 and arXiv:2007.11150), r²SCAN put the d states of Zn and Cd 1.6 to 3.2 eV too high.", "Energies are from the valence-band top, and states are counted down to −12 eV, or −17 for Zn 3d. A shell may have gaps between its marks, so its centre is a mean and needn't be a level. Weight in a distant band can pull a mark far out, and the centre too.", "The shares of the highest filled and the lowest empty state are means over any states that are degenerate with them. Those within 0.3 eV can differ, since a flatter band nearby can outweigh that state.", "The rest of the states lies in shells that aren't named, such as most elements' outer s, or in no orbital, as between the atoms. Most metals' empty p shells aren't projected on, so their neighbours' counts and shares take in part of that weight.", "These states are calculated without spin–orbit coupling, which would split W 5d.", "The remaining notes are on the crystal's structure and ground state.", "In a wide-gap oxide of Ti, V, Nb, Ta, Mo or W, the gap in r²SCAN is typically 0 to 15% below the measured edge of absorption, by our tests."], "structure": {"cell": {"a": 3.655, "b": 10.042, "c": 9.627}, "sites": [["Zn", "4a", 0, 0, 0], ["W", "4c", 0, 0.2686, 0.25], ["O", "4c", 0, 0.8136, 0.25], ["O", "8f", 0, 0.157, 0.11], ["F", "8f", 0, 0.4296, 0.1095]], "relaxed_in": "r²SCAN", "starting_structure": "a calculated one from the Open Quantum Materials Database"}, "values": {"filled_shells": {"Zn 3d": {"electrons_per_atom": 9.9, "centre_eV": -3.63, "lower_mark_eV": -4.9, "upper_mark_eV": -1.5}, "W 5d": {"electrons_per_atom": 3.0, "centre_eV": -4.01, "lower_mark_eV": -5.9, "upper_mark_eV": -1.9}, "O 2p": {"electrons_per_atom": 4.8, "centre_eV": -2.27, "lower_mark_eV": -5.4, "upper_mark_eV": -0.3}, "F 2p": {"electrons_per_atom": 5.7, "centre_eV": -2.78, "lower_mark_eV": -5.0, "upper_mark_eV": -1.1}}, "shares_within_0.3_eV_of_the_valence_band_top_percent": {"O 2p": 80, "F 2p": 11, "Zn 3d": 8, "the rest": 1}, "shares_within_0.3_eV_of_the_conduction_band_bottom_percent": {"W 5d": 66, "O 2p": 30, "F 2p": 2, "the rest": 2}, "shares_of_the_highest_filled_state_percent": {"O 2p": 69, "F 2p": 19, "Zn 3d": 11, "the rest": 1}, "shares_of_the_lowest_empty_state_percent": {"W 5d": 68, "O 2p": 29, "F 2p": 1, "the rest": 3}}, "ground_state": {"method": "r²SCAN", "program": "our DFT code", "energy_above_hull_meV_per_atom": 14, "magnetic_order": "none"}, "notes_on_the_results": {"notes": ["The remaining notes are on the crystal's structure and ground state.", "The crystal's relaxation began in space group P2_1/m with 14 atoms in the primitive cell, and ended within 0.03 Å of the higher symmetry of space group Cmcm."]}, "run_times": {"this_property": ["Our DFT code, r²SCAN single point with density of states (14 atoms, 105 k-points, 1,056-point k-mesh for the density of states): 24 s on 16 vCPUs (AMD EPYC)."]}}